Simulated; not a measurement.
{"formula": "AlVO4", "space_group": "I-4", "property": "point defect", "of": {"defect": "Mo on V's site"}, "method": {"name": "r²SCAN supercell at one k-point, searched from several starting structures in PBEsol, relaxed in VASP, given its energies by single points in our DFT code, corrected for its size, and set against HSE06's band edges", "program": "VASP 6.6.1 for the supercells' structures, with our DFT code for their energies, our DFT code for the band edges and the permittivity, and pydefect 0.10.1 for the correction", "known_error": "Twenty donors' levels were 0.15 eV from measured ones on average, but the seven deeper than 0.1 eV were 0.4 off and the worst 1.4; formation energies were 0.5 eV off for Schottky and Frenkel pairs, nearly all in halides, and a like calculation of neutral oxygen vacancies was 0.8 eV off. All those tests but the oxygen vacancies' had VASP's energies for the supercells, and not our DFT code's. The cells weren't relaxed again in our DFT code, which would usually change the energies only slightly. A capture's relaxation and emission peak are more sensitive to that."}, "notes": ["Charges from +1 to −1 were calculated, in a supercell of 48 atoms whose images lie 11.1 Å apart. There, at one mean-value k-point, away from Γ, VASP relaxed ten defect structures with PBEsol, and then, with r²SCAN, the best at each charge that the defect held. A relaxation stops, often at its first step in the second functional, once it is predicted to gain under 4 meV more in the first or 8 meV in the second, and that gain is counted. One that runs out of steps may have up to 50 meV left. The size correction (after Kumagai and Oba) uses a static permittivity of 4.4 to 4.5 by axis.", "Only the nearest neighbours are listed, so longer bonds may be left out. In such a compound of V, HSE06's gap may be too wide as well as too narrow, and the levels' depths err with it. The edges' error also passes into the formation energies of charged states, and of those with a shallow or localised carrier.", "The remaining notes are on the crystal's structure and ground state.", "In our tests on thirteen oxides of pentavalent V, the gap in r²SCAN was from 13% narrower than the measured one to 30% wider, and more often wider."], "caution": "Some of these results are doubtful; see the notes after them.", "structure": {"cell": {"a": 5.547, "c": 7.937}, "sites": [["Al", "2a", 0, 0, 0], ["V", "2c", 0, 0.5, 0.25], ["O", "8g", 0.0438, 0.2536, 0.1267]], "relaxed_in": "r²SCAN", "starting_structure": "a calculated one from the Open Quantum Materials Database"}, "values": {"host_band_gap_eV": 5.02, "stable_charges": [1, 0], "further_charges_may_be_stable": true, "transition_levels": [{"charges": "+1/0", "above_valence_band_eV": 3.74, "below_conduction_band_eV": 1.28}], "formation_energy_with_fermi_level_at_valence_band_top_eV": {"+1": -1.83, "0": 1.9}, "formation_energy_with_fermi_level_in_mid_gap_eV": 0.68, "growth_for_these_energies": {"favours_the_defect": "most", "chemical_potentials_from_elements_at_0_K_eV": {"Mo": -4.29, "V": -5.16}, "in_equilibrium_with": ["the phases into which the crystal would decompose, in its place", "solid Al₂O₃ from the Materials Project", "solid V₂O₅ from our own calculations", "solid V₆O₁₃ from the Materials Project", "solid AlVMoO₇ from the Materials Project"]}, "unpaired_electrons": {"+1": 0, "0": 1}, "capture_of_a_carrier": {"charge_before": 0, "captures": "hole", "zero_phonon_line_eV": 3.74, "relaxation_energy_eV": 1.1, "mean_phonon_energy_meV": 104, "huang_rhys_factor": 10.5, "classical_barrier_to_nonradiative_capture_eV": 1.59, "emission_peak_if_radiative_eV": 2.64, "emission_width_at_300_K_eV": 0.81}}, "ground_state": {"method": "r²SCAN", "program": "our DFT code", "energy_above_hull_meV_per_atom": 40, "magnetic_order": "none"}, "notes_on_the_results": {"notes": ["Aligned by the mean electrostatic potential, HSE06's valence-band top lies 0.74 eV below r²SCAN's, and its conduction-band bottom 0.50 eV above r²SCAN's, whose gap is 3.78 eV with the supercell's settings. Unless it is said below, a deep level stays put while those edges move, so its depth changes by that edge's shift.", "The formation energies and levels are from single points in our DFT code with r²SCAN, at the same k-point, on the structures that VASP relaxed: the perfect cell's and the defect's at charges of +1 and 0. The elements' energies are our DFT code's too, as the chemical potentials are. The structures, the spins, the orbitals that decide which states count and the relaxation that follows a capture are VASP's. So are r²SCAN's own gap and band edges above, and the energy by which the perfect crystal traps a carrier, which therefore compares only roughly with the energies here. Any other structure's energy is VASP's, plus the two codes' difference at the nearest of those charges.", "At a charge of +1, it has 4 O at 1.75 Å, where V had 4 O at 1.70 Å. At a charge of 0, with one unpaired electron and 76% of the atoms' spin on one Mo, it has 4 O at 1.82 Å, where V had 4 O at 1.70 Å.", "These energies put the crystal 6 meV per atom above its competing phases of other formulas, which is within the functional's error, so it is taken as level with them, which narrows the chemical potentials' range or fixes them.", "At a charge of 0 the defect can capture a hole from the valence-band top, which frees 3.74 eV. The atoms then move, by 2.2 amu^½ Å in mass-weighted distance, and give 1.10 eV to phonons, so the emission peaks at 2.64 eV. Of that relaxation, 0.36 eV is the correction for the cell's size, mostly for the ions' polarisation beyond it. The motion and its forces are only those within the cell. By the forces that set off that motion, the phonons' mean energy is 104 meV, and so the Huang–Rhys factor is 11. That makes the band 0.80 eV wide at half its height in the cold, and 0.81 eV at 300 K. The two states' parabolas cross 1.6 eV up, which is the classical barrier to capture without light. Any error in HSE06's gap passes into these energies. Stiff modes rule the phonons' mean energy, so the Huang–Rhys factor is a lower bound. This isn't the light of a transition within Mo's own d or f shells, which wasn't calculated. The hole is taken from its band's edge, though by this method it first traps itself in this crystal, by 0.49 eV, which would lower the zero-phonon line by as much. In our tests in GaN, this method's emission peaks were 0.15 to 0.9 eV too low.", "Where Mo has a partly filled d or f shell, its levels are less sure, since r²SCAN misplaces such a shell. At a charge of −1 the extra electrons spread widely from each of the search's usual starting structures that settled in PBEsol, whose conduction band lies too low. A DX centre isn't ruled out.", "O₂ is taken as no richer than at 1000 K and 1 bar, and all else is at 0 K. With the Fermi level less than 1.83 eV above the valence-band top its energy is below zero, so it would form until it had pushed the Fermi level back.", "The remaining notes are on the crystal's structure and ground state.", "The crystal's relaxation moved far from the starting structure.", "The crystal lies 40 meV per atom above another structure of this formula, one from the Materials Project in space group P-1."]}, "run_times": {"this_property": ["Our DFT code, r²SCAN single point (6 atoms, 4×4×4 k-mesh): 5 s on 4 vCPUs (AMD EPYC).", "Our DFT code, HSE06 single point with band energies (6 atoms, 4×4×4 k-mesh, bands at 1 k-point): 13 s on 16 vCPUs (AMD EPYC).", "Our DFT code, r²SCAN single point with band energies (6 atoms, 6×6×6 k-mesh, bands at 4 k-points): 6 s on 4 vCPUs (AMD EPYC).", "Our DFT code, r²SCAN DFPT Γ-point phonons, permittivity and Born charges with their ground state (6 atoms, 4×4×4 k-mesh, further k-points of its own for the field's response): 20 s on 4 vCPUs (AMD EPYC).", "pydefect, finite-size charge corrections, 12 runs: 2 to 3 s each on 4 vCPUs (AMD EPYC), summing to 26 s.", "Our DFT code, r²SCAN single point, 3 runs (48 atoms, 1 k-point): from 12 s to 76 s (spin-polarised) on 4 vCPUs (Intel Xeon), summing to 1.8 min.", "Its runs, timed or not, include those on the perfect crystal, and any on an element, but not those behind its hull of competing phases."]}}